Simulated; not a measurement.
{"formula": "Sc2SbSe", "space_group": "Pmma", "property": "relaxed structure and formation energy", "method": {"name": "r²SCAN", "program": "dft", "known_error": "On compounds other than oxides and halides in our tests, it missed measured formation enthalpies by 0.06 eV per atom and volumes by 1.6% on average. Its competing phases and elements may have used any of our builds. Put on one zero, their energies agreed within 0.13 meV per atom in nine of ten, but about one magnetic run in fifty ended in another state."}, "notes": ["A learned potential took the relaxation's first steps, and DFT finished it. No distortion of lower symmetry was looked for, except any that an order of spins or orbitals brings, so the crystal may be unstable against one.", "The values with spin–orbit coupling rest on a further run, with no atom moved. All the others leave it out.", "The hull is built from a list of measured and predicted phases of these elements, in the same method. Most of those were relaxed by a learned potential and then loosely by DFT, which in a few left the potential's cell as it was.", "In our tests the cohesive energies of 22 transition metals missed by 0.4 eV per atom on average, and a compound carries its elements' errors in proportion.", "The states at the Fermi level are averaged over about 0.1 eV.", "A label such as Sc1 counts that element's sites, in the structure's order.", "The formation energy is relative to hcp Sc (ferromagnetic in r²SCAN, unlike the real metal; the moments lower that metal by about 40 meV per Sc atom), rhombohedral Sb and trigonal Se."], "structure": {"cell": {"a": 6.698, "b": 4.03, "c": 6.992}, "sites": [["Sc", "2a", 0, 0, 0], ["Sc", "2d", 0, 0.5, 0.5], ["Sb", "2e", 0.25, 0, 0.3322], ["Se", "2f", 0.25, 0.5, 0.8361]], "relaxed_in": "r²SCAN", "before_relaxation": {"source": "a calculated one from the Open Quantum Materials Database", "space_group": "Pmma", "cell": {"a": 6.724, "b": 3.983, "c": 6.941}, "sites": [["Sc", "2a", 0, 0, 0], ["Sc", "2d", 0, 0.5, 0.5], ["Sb", "2e", 0.25, 0, 0.3314], ["Se", "2f", 0.25, 0.5, 0.8346]]}}, "values": {"formation_energy_eV_per_atom": -1.442, "energy_above_hull_meV_per_atom": 52, "cohesive_energy_eV_per_atom": 4.72, "band_gap_eV": 0.0, "states_at_fermi_level_per_eV_per_atom": 0.44, "unenhanced_sommerfeld_coefficient_mJ_per_K2_per_mol_of_atoms": 1.04, "density_g_per_cm3": 5.11, "volume_Å3_per_atom": 23.59, "magnetic_order": "none", "formation_energy_with_spin_orbit_eV_per_atom": -1.441, "band_gap_with_spin_orbit_eV": 0.0, "states_at_fermi_level_with_spin_orbit_per_eV_per_atom": 0.45, "dimensions_of_bonding": 3, "is_polar": false, "nearest_neighbours_Å": {"Sc–Sb": 2.86, "Sc–Se": 2.86}, "neighbours": {"Sc1": "4 Se at 2.86 Å, 2 Sb at 2.86 Å and 2 Sc at 3.35 Å", "Sc2": "4 Sb at 2.87 Å, 2 Se at 2.89 Å and 2 Sc at 3.35 Å", "Sb": "6 Sc (2 at 2.86 and 4 at 2.87 Å) [trigonal prism]", "Se": "6 Sc (4 at 2.86 and 2 at 2.89 Å) [SeSc₆ trigonal prism]"}, "lowest_mixture_of_other_formulas": [{"formula": "Sc6Sb5Se", "space_group": "C2/m", "share_of_atoms": 0.6, "formation_energy_eV_per_atom": -1.242, "structure_is_from": "Alexandria"}, {"formula": "ScSe", "space_group": "P6_3/mmc", "share_of_atoms": 0.4, "formation_energy_eV_per_atom": -1.836, "structure_is_by_analogy": true}], "energy_above_that_mixture_meV_per_atom": 37}, "notes_on_the_results": {"notes": ["Through its 4 Se, Sc1 shares edges with 4 Sc, and corners with 12 Sc (Sc–Se–Sc 89 to 133°). Through its 2 Se, Sc2 shares corners with 10 Sc (Sc–Se–Sc 71 to 132°). That count leaves out Sb.", "The crystal lies 52 meV per atom above another structure of this formula, one built by analogy with a form of Sc₂SbS, in space group Pnma. That structure has a formation energy of −1.494 eV per atom and 23.4 Å³ per atom, and is listed with 16 atoms in its primitive cell. On its own mesh of k-points, that structure's gap is zero in r²SCAN.", "The ScSe in the mixture lies 33 meV per atom below a measured form, which is in space group Fm-3m (COD 1537916).", "No lower state came from starting with parallel or opposed spins. The first, coarse run had moments, which died in the relaxation."]}, "run_times": {"relaxation_and_ground_state": ["The learned potential PET-MAD, first guess at the structure, which DFT may not use (8 atoms): 9 s on 4 vCPUs (AMD EPYC).", "r²SCAN single point, 11 runs (8 atoms): from 13 s (168 k-points, light settings) to 29 s (450 k-points) on 4 vCPUs (Intel Xeon), summing to 3.7 min.", "r²SCAN single point, 2 runs (16 atoms, 96 k-points, spin-polarised, light settings): 9 to 20 s each on 16 vCPUs (Intel Xeon).", "r²SCAN relaxation, 2 runs (8 atoms, 192 k-points, spin-polarised, 4 steps): 7 to 17 s each on 16 vCPUs.", "r²SCAN single point with band energies (8 atoms, 224 k-points, bands at 222 k-points): 16 s on 16 vCPUs (Intel Xeon).", "r²SCAN single point with density of states (8 atoms, 108 k-points, 864-point k-mesh for the density of states): 23 s on 4 vCPUs (Intel Xeon).", "r²SCAN+SOC single point with density of states (8 atoms, 108 k-points, 864-point k-mesh for the density of states): 66 s on 16 vCPUs (AMD EPYC).", "Together these used 53 vCPU-minutes."]}}